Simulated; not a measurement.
{"step": "Ta(CH3O)4(NH2)* → Ta(CH3O)4(NH)* + H*", "face": "ε-TaN(10-11)", "about": "Part of a network of reactions for the thermal atomic layer deposition of TaN on itself. The slab was cut from the crystal at rev-vdW-DF2's lattice (a = 5.210, c = 2.913 Å), and is 9.2 Å thick, with its lowest 58% of atoms held and N outermost. In rev-vdW-DF2 it had the lowest surface energy of 12 endings with the film's own formula, of 4 low-index faces that aren't polar, each in its smallest cell. In rev-vdW-DF2's tests of this slab with Cl, CO and an adatom, a finer k-mesh than the energies' moved an energy of adsorption by up to 0.02 eV (0.7%), a wider cell (where the site was the same) by 0.006 eV (0.3%), and more held layers by 0.03 eV (1.1%), where the percentages are of those energies' mean size. Vibrations are taken on a rigid slab, so by the reduced mass the stretch of a bond to one of its N, other than H's, can be a quarter or more too low. The film is taken to be this form of the crystal, though it may grow in another, or be amorphous.", "method": "Plane-wave PAW DFT in our DFT code. rev-vdW-DF2 made the structures and vibrations, from starts that learned potentials proposed, and r²SCAN+rVV10, optB88-vdW and RPBE are single points on those structures. optB88-vdW is close kin to rev-vdW-DF2, so their agreement shows little, and RPBE has no dispersion, so it binds large fragments too weakly. A star marks what is adsorbed. Each fragment is alone in its cell on a clean face, where a film that grows is crowded and rough. Energies are electronic, with no zero-point energy unless they say so. The slab is Ta84N84, with its lowest 98 atoms held, in a cell of 1.96 nm² by 27.5 Å, with a dipole correction. Its k-mesh is 2×2 shifted for structures and 2×2 shifted for energies, which are extrapolated from a Gaussian smearing of 0.2 eV. Each energy had a search for lower electronic states. rev-vdW-DF2's also tested for a magnet, and the other methods have spin only where it found one. Wavenumbers are with the slab held still, so by the reduced mass the stretch of a bond to one of its atoms is too low, by up to about half where that atom is much the lighter. Reactants and products are each at their lowest found, and apart, from runs that aren't among those timed here. Atoms count as bonded within 1.22 times the sum of their covalent radii plus 0.1 Å, and hollows of different stacking aren't told apart.", "search": "The learned potential PET-MAD began 18 scans and 40 guesses with the bonds half made, and refined the lowest, which it also tried at 24 other places. Another learned potential climbed from 32 copies of the lowest tops. A second search began from a low pose of Ta(CH3O)4(NH2)* that DFT had relaxed, and DFT also tried pulling that apart. DFT tried 4 of the lowest paths, and a lower one may exist. Moves between sites and conformers are taken to be faster than the step. One calculator jumped between all these structures, which is the likely cause of any warning on its trajectory's energy.", "known_errors": ["Against 15 barriers of small molecules on Ru, Rh, Ir and NiAl, derived from measurements (three are those of functionals that match molecular beams, one of them RPBE), the mean absolute error was 0.41 eV (46% of the mean size) in rev-vdW-DF2, 0.50 (55%) in r²SCAN+rVV10, 0.35 (39%) in optB88-vdW and 0.16 (18%) in RPBE. On average rev-vdW-DF2 put the 7 from the gas 0.56 eV (77%) too low, the 5 splittings on the surface 0.29 eV (31%) too low and the 3 recombinations 0.28 eV (22%) too high. In rev-vdW-DF2, 29 differences between them of over 0.2 eV (0.87 on average) were 58% off, and 86% had the right sign. So rev-vdW-DF2 missed our pass mark (0.2 eV and 25%, with differences under 50% off and 85% right in sign). RPBE met it. Trends between faces are barely tested. No measured case had a halogen, a precursor or a large ligand, or was on Mo or a silicide.", "In all 26 whole reactions that were checked against tabulated enthalpies (of metal halides, carbonyls and RuO₄), all four methods put the way from the gaseous precursor to the film too far uphill, by a mean 1.6 to 1.9 eV a molecule (47% to 57% of the mean size). Their spread doesn't show this error, and how it's shared among the steps is unknown.", "A random 162 steps were searched again on PET-MAD alone, about three times as hard and from another seed. In rev-vdW-DF2 its top was over 0.1 eV lower (about 14% of a typical barrier) in 24, and that much higher in 11. Only 10 of the lower ones were converged saddles that lead to the products, and those were at most 0.5 eV lower.", "As a test of the program alone, VASP made r²SCAN+rVV10 single points on the same structures for 1099 steps of smaller fragments without spin. Its barriers differed from our DFT code's by a mean 0.004 eV (0.6% of their mean size), and by at most 0.03."], "outcome": "The top is a saddle that was converged on DFT's forces, with a negative curvature along its mode. DFT relaxations from its two sides gave the structures before and after it. Those could stop at 0.05 eV/Å, so either may be a shelf and no true minimum.", "top_above_the_reactants_eV": {"rev-vdW-DF2": 1.18, "r²SCAN+rVV10": 1.24, "optB88-vdW": 1.16, "RPBE": 0.83, "range": "0.41 eV, 37% of their mean size (0.08 eV without RPBE)"}, "reaction_energy_eV": {"rev-vdW-DF2": -1.03, "r²SCAN+rVV10": -1.08, "optB88-vdW": -1.03, "RPBE": -0.89, "range": "0.19 eV, 19% of their mean size (0.05 eV without RPBE)", "signs": "agree"}, "rates": {"about": "By transition-state theory, at kT/h over the highest in free energy of the top and the two sides, with no tunnelling, diffusion or count of equivalent paths. Where two fragments meet, a constant is per site, and is to be multiplied by both coverages. The adsorbate's atoms vibrate harmonically on a rigid slab, with imaginary modes and those under 50 cm⁻¹ raised to that, which understates the entropy of what is loosely bound.", "°C": [200, 300, 400], "forward": {"rev-vdW-DF2_zero_point_change_to_the_top_eV": -0.21, "rev-vdW-DF2_prefactor_over_the_top_at_300_°C_per_s": "2.9e+13", "log10_rate_constant_per_s": {"rev-vdW-DF2": [3.0, 4.9, 6.2], "r²SCAN+rVV10": [2.4, 4.4, 5.8], "optB88-vdW": [3.3, 5.1, 6.4], "RPBE": [6.8, 8.0, 8.9], "range": [4.4, 3.6, 3.1], "range_without_RPBE": [0.9, 0.7, 0.6]}}, "backward": {"rev-vdW-DF2_zero_point_change_to_the_top_eV": -0.1, "rev-vdW-DF2_prefactor_over_the_top_at_300_°C_per_s": "1.2e+14", "log10_rate_constant_per_s": {"rev-vdW-DF2": [-8.6, -4.5, -1.7], "r²SCAN+rVV10": [-9.7, -5.5, -2.5], "optB88-vdW": [-8.3, -4.3, -1.5], "RPBE": [-3.3, -0.2, 2.0], "range": [6.4, 5.3, 4.5], "range_without_RPBE": [1.4, 1.2, 1.0]}}}, "in_rev-vdW-DF2": {"apart": {"Ta(CH3O)4(NH2)*": "Ta to 2 N and 4 Ta; O to 2 Ta; O to 1 Ta (×2); N to 1 Ta", "Ta(CH3O)4(NH)*": "Ta to 2 N and 4 Ta; O to 1 Ta (×3); N to 2 Ta", "H*": "H to 2 Ta"}, "along_the_path": {"before": {"eV_against_the_top_on_the_structures_mesh": -1.08, "parting_N22–H24_Å": 1.03, "bonded": "Ta to 1 N and 4 Ta; O to 1 Ta (×2); N to 1 Ta"}, "top": {"eV_against_the_top_on_the_structures_mesh": 0.0, "parting_N22–H24_Å": 1.47, "bonded": "Ta to 1 N and 4 Ta; O to 1 Ta (×2); N to 1 Ta; H to 1 Ta"}, "after": {"eV_against_the_top_on_the_structures_mesh": -1.31, "parting_N22–H24_Å": 2.58, "bonded": "Ta to 1 N and 4 Ta; O to 1 Ta (×2); N to 1 Ta; H to 2 Ta"}}, "at_the_top": {"bonds_to_the_slab_Å": {"Ta1–N(s)": [2.25], "Ta1–Ta(s)": [2.99, 3.04, 3.41, 3.54], "O16–Ta(s)": [2.05], "O21–Ta(s)": [2.01], "N22–Ta(s)": [2.11], "H24–Ta(s)": [1.92]}, "own_bonds_Å": {"Ta1–O6": 1.95, "C2–O6": 1.38, "Ta1–O11": 1.97, "C7–O11": 1.41, "Ta1–O16": 2.24, "C12–O16": 1.43, "Ta1–O21": 2.32, "C17–O21": 1.44, "Ta1–N22": 2.06}, "bader_charge_e": -0.99, "bader_charges_e": {"Ta1": 2.31, "C2": 0.58, "O6": -1.13, "C7": 0.53, "O11": -1.1, "C12": 0.46, "O16": -1.15, "C17": 0.45, "O21": -1.16, "N22": -1.21}, "work_function_eV": {"clean": 4.27, "with_it": 3.98}, "d_band_centre_of_the_bonded_atoms_when_clean_eV": 0.9, "largest_move_of_a_slab_atom_Å": 0.23, "wavenumbers_cm-1": "1384i 56 63 69 75 78 84 89 104 121 135 145 167 174 180 213 220 235 245 250 268 274 310 323 337 431 441 469 494 513 563 595 758 969 991 999 1064 1090 1124 1125 1129 1130 1135 1142 1143 1147 1365 1385 1401 1403 1413 1424 1427 1433 1435 1441 1443 1450 1580 2511 2880 2891 2903 2924 2934 2936 2958 2966 2994 3017 3040 3400", "structure_Å": "Ta1 0.00 0.00 1.55; C2 2.04 2.39 2.25; H3 2.69 2.27 3.14; H4 1.68 3.44 2.22; H5 2.72 2.20 1.36; O6 0.99 1.50 2.29; C7 0.22 -0.11 4.58; H8 -0.40 -0.32 5.47; H9 1.08 -0.81 4.57; H10 0.62 0.91 4.65; O11 -0.57 -0.26 3.42; C12 -1.99 -2.51 2.27; H13 -1.69 -2.16 3.27; H14 -1.48 -3.45 2.02; H15 -3.08 -2.67 2.25; O16 -1.65 -1.50 1.32; C17 -3.09 0.98 2.43; H18 -2.61 0.81 3.40; H19 -3.67 1.91 2.44; H20 -3.75 0.13 2.18; O21 -2.05 1.08 1.43; N22 1.06 -1.77 1.59; H23 0.82 -2.57 2.18; H24 2.36 -2.14 1.02; Ta(s) 0.28 0.88 -1.30; Ta(s) -2.09 -1.53 -0.68; Ta(s) -2.29 1.84 -0.42; Ta(s) 1.22 -1.88 -0.51; N(s) 1.67 0.12 0.03"}}, "notes": ["Whatever has over nine atoms other than H is in a wider cell than the rest. Each energy is taken against its own cell's clean slab."], "run_times": ["a search for a fragment's poses with the learned potential PET-MAD (192 atoms): 2,387 s on 16 vCPUs (AMD EPYC).", "a search for a step's saddles with the learned potential PET-MAD, 2 runs (192 atoms): 2,105 to 2,888 s each on 16 vCPUs (AMD EPYC, Intel Xeon).", "rev-vdW-DF2 search for a saddle and its ends in our DFT code, with the learned potential PET-MAD choosing the steps, 2 runs (192 atoms): 6,008 to 13,227 s each on 16 vCPUs (Intel Xeon).", "rev-vdW-DF2 relaxation of a slab in our DFT code (168 atoms): 202 s on 16 vCPUs (Intel Xeon).", "a run of our DFT code that needed more memory, 3 runs (168 to 192 atoms): 312 to 1,291 s each on 16 vCPUs (AMD EPYC, Intel Xeon).", "rev-vdW-DF2 single point on a slab in our DFT code, with a search for lower electronic states, 2 runs (168 to 192 atoms): 890 to 1,108 s each on 32 vCPUs (AMD EPYC, Intel Xeon).", "r²SCAN+rVV10 single point on a slab in our DFT code, with a search for lower electronic states, 2 runs (168 to 192 atoms): 1,000 to 1,005 s each on 16 vCPUs (Intel Xeon).", "optB88-vdW single point on a slab in our DFT code, with a search for lower electronic states, 2 runs (168 to 192 atoms): 293 to 496 s each on 16 vCPUs (AMD EPYC, Intel Xeon).", "RPBE single point on a slab in our DFT code, with a search for lower electronic states, 2 runs (168 to 192 atoms): 249 to 431 s each on 16 vCPUs (AMD EPYC, Intel Xeon).", "rev-vdW-DF2 single point on a slab in our DFT code, with a search for lower electronic states (168 atoms): 192 s on 16 vCPUs (AMD EPYC).", "searches for saddles and their ends with a learned potential, and not DFT (192 atoms): 44 s on one shared H100.", "rev-vdW-DF2 search for a saddle and its ends in our DFT code, with the learned potential PET-MAD choosing the steps (192 atoms): 18,782 s on 32 vCPUs (Intel Xeon).", "rev-vdW-DF2 force constants of an adsorbate by finite differences in our DFT code, 4 runs (192 atoms): 3,421 to 12,797 s each on 16 vCPUs (AMD EPYC, Intel Xeon)."]}